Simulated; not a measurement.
{"formula": "SiCl3", "space_group": "C2/m", "property": "band gap's change with temperature", "method": {"name": "the non-adiabatic theory of Allen, Heine and Cardona, with r²SCAN's electrons and harmonic phonons from displaced atoms in a supercell", "program": "VASP 6.6.1, with our DFT code for the Born charges and the electronic permittivity; UPET 0.3.1 for the learned potentials; phonopy 4.13.0 to test the phonons; and our own scripts for the force constants, the longest polar waves and Fröhlich's estimate", "known_error": "In our tests on tetrahedral group IV, III–V and II–VI semiconductors, 12 slopes near 300 K were typically 12% off measurement, mostly too gentle, and 15 zero-point shifts 40% off (most against the values in Miglio et al., arXiv:2011.12765), mostly too large in size, but other crystals may err far more: in LiH the method missed nearly all of the gap's measured fall from 0 to 300 K."}, "notes": ["Each shift, and each change of the cell, is from the static crystal, whose atoms are at rest. A band edge's shift is positive upward in energy. The edges' wave vectors are the ground state's, and a real or warm crystal may order its valleys otherwise. Excitons, spin–orbit coupling and the phonons' anharmonicity are left out.", "Any expansion would have been doubtful here, as the learned potential that gives it has no dispersion, which layers, chains and molecules need.", "The phonons were calculated in one supercell, of 144 atoms and with one wave vector for its electrons, and interpolated to a mesh of 12×12×12, with a correction for longer polar waves.", "A broadening of the levels by 20 meV leaves the polar phonons' part of the slope unsure by about 20%, and usually too steep.", "The vibrations are calculated without rVV10, in the cell that was relaxed with it.", "Fröhlich's binding, αħω, is what the field of the polar phonons alone would give a carrier at its band edge, and is only for comparison. Its mass is the square of the mean of √m over directions and over the edge's bands, a polar phonon's energy from the edge.", "A band edge's k is in the reciprocal vectors of the cell that is given.", "The remaining notes are on the crystal's structure and ground state.", "In a crystal of molecules, the gap in r²SCAN+rVV10 was typically 35 to 45% narrower than by G₀W₀ in our tests."], "caution": "Some of these results are doubtful; see the notes after them.", "values": {"slope_at_300_K_meV_per_K": null, "zero_point_shift_meV": null, "shift_at_300_K_meV": null, "change_from_0_to_300_K_meV": null, "band_gap_at_300_K_in_r²SCAN+rVV10_eV": null, "by_vibrations_at_a_fixed_lattice": {"slope_at_300_K_meV_per_K": -1.16, "zero_point_shift_meV": -417, "shift_at_300_K_meV": -637}, "valence_edge_at_a_fixed_lattice": {"at": "the zone-boundary point k = (0, 0, 0.5)", "slope_at_300_K_meV_per_K": 0.32, "zero_point_shift_meV": 203, "shift_at_300_K_meV": 260}, "conduction_edge_at_a_fixed_lattice": {"at": "the zone-boundary point k = (0.5, 0.5, −0.5)", "slope_at_300_K_meV_per_K": -0.84, "zero_point_shift_meV": -215, "shift_at_300_K_meV": -378}, "frohlich_coupling": {"hole": 2.7, "electron": 1.3}, "frohlich_binding_meV": {"hole": 127, "electron": 59}, "frohlich_mass_m_e": {"hole": 5.2, "electron": 1.1}, "mean_electronic_permittivity": 2.6, "mean_static_permittivity": 3.2, "mean_polar_phonon_meV": 47, "mean_phonon_meV": 29, "rms_displacement_along_one_axis_pm": {"Si": {"0 K": 5.8, "300 K": 17.3}, "Cl": {"0 K": 7.6, "300 K": 22.7}}}, "structure": {"cell": {"a": 6.192, "b": 10.721, "c": 7.173, "beta": 108.32}, "sites": [["Si", "4i", 0.0501, 0, 0.1701], ["Cl", "4i", 0.2382, 0, 0.7509], ["Cl", "8j", 0.2366, 0.1554, 0.2763]], "relaxed_in": "r²SCAN+rVV10", "starting_structure": "a calculated one, made by putting other elements into a structure from the Materials Project or the Crystallography Open Database and relaxing it with the learned potential PET-OMat"}, "ground_state": {"method": "r²SCAN+rVV10", "program": "our DFT code", "energy_above_hull_meV_per_atom": 26, "band_gap_eV": 5.34, "magnetic_order": "none"}, "notes_on_the_results": {"notes": ["The crystal distorts, or has imaginary modes at rest or under a slight strain, in the learned potential PET-OMAD, which relaxes the structure in place of DFT.", "The thermal expansion is left out, since in the learned potential PET-MAD, which relaxes the structure in place of DFT, some modes change so steeply with strain that the approximation fails by 300 K, as it does near a soft mode or in a very anharmonic crystal.", "Taken at face value it gives a mean linear coefficient of 187 × 10⁻⁶/K.", "Without the expansion there are no totals, and the values at a fixed lattice aren't those of a real crystal.", "Halving that mesh moves the shifts at 0 and 300 K by 7 and 1 meV, and the slope by 0.03 meV/K.", "A few long sound waves come out imaginary or next to zero from the interpolation, and the imaginary ones are left out.", "Cl moves so far that anharmonicity, which is left out, probably matters at 300 K.", "In a first supercell, of 64 atoms, a phonon branch came out imaginary or nearly so between the calculated wave vectors, so the run was repeated in one of 144 atoms, whose result this is.", "In the first supercell the gap's shifts at a fixed lattice, at 0 and 300 K, were −416 and −650 meV, with a slope of −1.210 meV/K, and may be far off.", "In VASP's runs for the vibrations, the gap between the wave vectors of the ground state's edges is 5.42 eV before any shift.", "The modes that shift and turn its separate parts are therefore rough, and so is the slope, which they feed.", "A crystal of separate atoms or molecules may melt or evaporate below 300 K, and the calculation holds this one at its static structure all the same."]}, "run_times": {"this_property": ["Our DFT code, r²SCAN single point (8 atoms, 45 k-points): 3 s on 4 vCPUs (Intel Xeon).", "Our DFT code, r²SCAN DFPT permittivity and Born charges with their ground state (8 atoms, 45 k-points, further k-points of its own for the field's response): 7 s on 16 vCPUs (Intel Xeon).", "The learned potential PET-OMAD, relaxation, and quasi-harmonic phonons in supercells (8-atom unit cell): 55 s on 4 vCPUs (Intel Xeon).", "The learned potential PET-MAD, relaxation, and quasi-harmonic phonons in supercells (8-atom unit cell): 62 s on 4 vCPUs (Intel Xeon).", "Our DFT code, r²SCAN+rVV10 single point with band energies, 5 runs (8 atoms, 45 k-points): from 5 s (bands at 6 k-points) to 8 s (bands at 30 k-points) on 4 vCPUs (Intel Xeon), summing to 30 s."]}}